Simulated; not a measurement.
{"formula": "YMgGaS4", "space_group": "Imma", "property": "phonon spectrum", "method": {"name": "harmonic phonons by finite displacements in r²SCAN", "program": "The DFT code for the forces and phonopy 4.13 for the interpolation, with our own scripts for the force constants and sums", "known_error": "In our tests of r²SCAN on insulators without moments, the highest optical frequency at Γ, without any longitudinal shift, was typically 1.3% from the measured one (91 crystals) and the entropy at 298 K 1.2% (62), with nine in ten within about 6 and 4%, but one soft polar mode was 30% too low."}, "notes": ["The force constants are from frozen waves at 5 distinct wavevectors, on a superlattice that is at least 15 Å across.", "The LO–TO splitting is from Born charges and ε∞ found by perturbation theory with r²SCAN.", "The optical frequencies at Γ are without the shift of the longitudinal modes.", "The sums over the modes are given whether or not the crystal survives to each temperature, and leave out anharmonicity and thermal expansion.", "An instability between the calculated wavevectors could be missed, as could a weak one to a uniform strain.", "The Debye temperature is that of a Debye spectrum with the same mean frequency, and can lie far from the usual one, which rests on the sound waves.", "The dispersion's lines are in the reciprocal axes of the conventional cell, and run from Γ up to the wave that doubles the primitive cell. A point with * is interpolated, which is least sure for the lowest branches, and can make a real mode imaginary. At ζ = 0 the longitudinal modes have their shift for that direction.", "Wavevectors q are in the reciprocal axes of the conventional cell."], "values": {"has_imaginary_modes": false, "highest_frequency_cm-1": 394, "optical_frequencies_at_gamma_cm-1": [71, 73, 89, 96, 113, 118, 119, 122, 130, 134, 139, 165, 184, 194, 210, 212, 214, 216, 230, 231, 232, 232, 245, 251, 253, 261, 266, 266, 271, 280, 295, 301, 303, 304, 307, 308, 319, 362, 370], "highest_longitudinal_frequency_at_gamma_cm-1": 394, "frequencies_at_zone_boundary_cm-1": {"q = (0, 1/2, 1/2)": [58, 61, 68, 83, 85, 89, 101, 108, 114, 116, 144, 165, 167, 174, 179, 183, 185, 199, 214, 217, 221, 221, 225, 230, 231, 236, 238, 246, 256, 257, 263, 266, 277, 297, 300, 304, 308, 315, 335, 350, 381, 385], "q = (1/2, 0, 1/2)": [64, 65, 68, 71, 88, 97, 110, 114, 124, 133, 139, 143, 151, 153, 176, 183, 194, 196, 207, 221, 225, 229, 233, 237, 240, 241, 243, 251, 252, 258, 271, 275, 276, 279, 301, 303, 303, 304, 352, 357, 368, 379], "q = (0, 0, 1)": [68, 72, 87, 91, 91, 100, 101, 119, 120, 130, 139, 142, 164, 165, 178, 181, 183, 214, 218, 219, 220, 223, 225, 232, 234, 241, 243, 244, 249, 256, 265, 280, 281, 284, 300, 301, 310, 314, 340, 357, 358, 381], "q = (1/2, 1/2, 0)": [77, 77, 81, 81, 104, 104, 117, 117, 119, 119, 138, 138, 163, 163, 183, 183, 198, 198, 202, 202, 224, 224, 232, 232, 241, 241, 249, 249, 254, 254, 271, 271, 283, 283, 303, 303, 304, 304, 358, 358, 364, 364]}, "dispersion_cm-1": {"(ζ, 0, 0)": {"ζ = 0": [0, 0, 0, 71, 73, 89, 96, 113, 118, 119, 122, 130, 134, 139, 165, 184, 194, 210, 212, 216, 230, 230, 231, 232, 245, 251, 253, 261, 262, 266, 266, 271, 280, 295, 303, 304, 307, 308, 319, 362, 370, 376], "ζ = 1/2*": [64, 65, 72, 85, 92, 105, 109, 115, 119, 123, 125, 138, 142, 164, 170, 194, 197, 203, 207, 215, 219, 229, 231, 235, 239, 242, 244, 247, 255, 271, 271, 272, 276, 284, 301, 303, 303, 305, 349, 360, 364, 373], "ζ = 1": [68, 72, 87, 91, 91, 100, 101, 119, 120, 130, 139, 142, 164, 165, 178, 181, 183, 214, 218, 219, 220, 223, 225, 232, 234, 241, 243, 244, 249, 256, 265, 280, 281, 284, 300, 301, 310, 314, 340, 357, 358, 381]}, "(0, ζ, 0)": {"ζ = 0": [0, 0, 0, 71, 73, 89, 96, 113, 118, 122, 125, 130, 134, 139, 165, 184, 194, 210, 212, 214, 216, 231, 231, 232, 235, 245, 251, 253, 261, 266, 266, 271, 293, 295, 301, 304, 307, 308, 319, 362, 370, 394], "ζ = 1/2*": [48, 63, 79, 82, 89, 96, 99, 106, 119, 119, 123, 143, 174, 176, 183, 184, 190, 201, 214, 215, 216, 217, 225, 225, 240, 241, 244, 248, 250, 259, 260, 266, 287, 295, 300, 304, 304, 317, 333, 354, 376, 384], "ζ = 1": [68, 72, 87, 91, 91, 100, 101, 119, 120, 130, 139, 142, 164, 165, 178, 181, 183, 214, 218, 219, 220, 223, 225, 232, 234, 241, 243, 244, 249, 256, 265, 280, 281, 284, 300, 301, 310, 314, 340, 357, 358, 381]}, "(0, 0, ζ)": {"ζ = 0": [0, 0, 0, 71, 73, 89, 96, 113, 118, 119, 122, 130, 137, 139, 165, 184, 194, 210, 212, 214, 230, 231, 231, 232, 240, 245, 251, 253, 261, 266, 268, 271, 280, 301, 303, 303, 307, 308, 319, 362, 370, 387], "ζ = 1/2*": [52, 52, 76, 82, 84, 94, 95, 102, 116, 117, 127, 140, 148, 162, 165, 190, 200, 213, 214, 216, 226, 229, 235, 235, 237, 237, 242, 244, 255, 262, 268, 271, 280, 288, 301, 304, 309, 316, 327, 358, 374, 378], "ζ = 1": [68, 72, 87, 91, 91, 100, 101, 119, 120, 130, 139, 142, 164, 165, 178, 181, 183, 214, 218, 219, 220, 223, 225, 232, 234, 241, 243, 244, 249, 256, 265, 280, 281, 284, 300, 301, 310, 314, 340, 357, 358, 381]}}, "density_of_states": {"bin_width_cm-1": 20, "percent_of_modes": [0, 0, 1, 5, 7, 9, 4, 4, 4, 6, 7, 12, 10, 7, 5, 9, 1, 4, 4, 1]}, "mean_frequency_cm-1": 211, "mean_frequency_by_element_cm-1": {"Y": 152, "Mg": 212, "Ga": 169, "S": 236}, "debye_temperature_of_the_mean_frequency_K": 405, "widest_gap_cm-1": 0, "zero_point_energy_meV_per_atom": 39.3, "vibrational_free_energy_meV_per_atom": {"50 K": 39, "100 K": 36, "200 K": 22, "298 K": -3, "600 K": -120, "1000 K": -334}, "vibrational_entropy_J_per_K_mol_atoms": {"50 K": 2.2, "100 K": 8.1, "200 K": 19.7, "298 K": 28.3, "600 K": 44.9, "1000 K": 57.4}, "isochoric_heat_capacity_J_per_K_mol_atoms": {"50 K": 4.8, "100 K": 12.7, "200 K": 20.3, "298 K": 22.6, "600 K": 24.3, "1000 K": 24.7}, "isochoric_specific_heat_at_298_K_J_per_g_K": 0.509, "mean_on_site_force_constant_N_per_m": {"Y": 157, "Mg": 72, "Ga": 145, "S": 118}, "rms_displacement_along_one_axis_at_298_K_Å": {"Y": 0.093, "Mg": 0.111, "Ga": 0.088, "S": 0.093}, "rms_displacement_along_one_axis_at_0_K_Å": {"Y": 0.041, "Mg": 0.062, "Ga": 0.043, "S": 0.052}, "rms_displacement_by_axis_at_298_K_Å": {"Y": {"a": 0.084, "b": 0.098, "c": 0.097}, "Mg": {"a": 0.119, "b": 0.105, "c": 0.109}, "Ga": {"a": 0.089, "b": 0.087, "c": 0.089}, "S": {"a": 0.095, "b": 0.09, "c": 0.094}}}, "structure": {"cell": {"a": 7.557, "b": 7.541, "c": 10.639}, "sites": [["Y", "4c", 0.25, 0.25, 0.25], ["Mg", "4a", 0, 0, 0], ["Ga", "4e", 0, 0.25, 0.6199], ["S", "8h", 0, 0.0055, 0.7533], ["S", "8i", 0.2413, 0.25, 0.9958]], "relaxed_in": "r²SCAN", "starting_structure": "a calculated one from the Alexandria database"}, "ground_state": {"method": "r²SCAN", "program": "dft", "energy_above_hull_meV_per_atom": 70, "magnetic_order": "none"}, "notes_on_the_results": {"notes": ["The zone's boundary is listed only where a wave doubles the cell. The softest mode there has 64% of its kinetic energy on Y and 29% on S.", "The spectrum has no gap wider than 6 cm⁻¹.", "The remaining notes are on the crystal's structure and ground state.", "At its size, the gap in r²SCAN is typically 20 to 40% too narrow, by our tests, and can be under half the real one."]}, "run_times": {"this_property": ["r²SCAN single point (14 atoms, 6×6×6 k-mesh): 40 s on 4 vCPUs (Intel Xeon).", "r²SCAN single point, 65 runs: from 10 s (14 atoms, 6×6×6 k-mesh) to 2.0 min (28 atoms, 108 k-points) on 16 vCPUs, summing to 46 min.", "r²SCAN DFPT permittivity and Born charges with their ground state (14 atoms, 4×4×4 k-mesh, 6×6×6 k-mesh for the density and further k-points of its own for the field's response): 87 s on 16 vCPUs (Intel Xeon).", "phonopy, phonon spectrum and thermal properties from given force constants (14 atoms): 5 s on 4 vCPUs (AMD EPYC).", "phonopy, phonon density of states from given force constants (14 atoms): 3 s on 4 vCPUs (AMD EPYC).", "phonopy, phonon dispersion from given force constants (14 atoms): 1 s on 4 vCPUs (AMD EPYC).", "Together these used 13 vCPU-hours."]}}